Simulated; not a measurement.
{"material": "amorphous SiO₂/largely crystalline HfO₂ with an oxide layer of 75% Ce and 25% Dy", "family": "dipole layers between amorphous silica and largely crystalline hafnia", "design": {"dopant": "Ce", "codopant": "Dy", "share": 25}, "added_cations_1e14_per_cm2": {"Ce": 5.44, "Dy": 1.81}, "method": "Learned potentials made this structure. NEP89 quenched the two films, and PET-MAD relaxed them, and then, with every mass set to 25 u, melted the middle of the stack at 5000 K, held it at 3200 K for 4.5 ps, cooled it to 1400 K in 9 ps and then to 100 K, and relaxed it. r²SCAN in our DFT code at 500 eV (PAW, Γ point, dipole correction) then relaxed it for up to 12 steps, towards 0.12 eV/Å. Atoms tagged 0 stayed where the potentials put them, and those tagged 2 moved as one body. The undoped stacks' and crystalline oxides' values were calculated beforehand in our DFT code, with the same PAW files. A threshold shift is the vacuum step of a blank, which is the same stack with a layer of HfO₂, less this stack's. The learned potential is poor for open 4f shells, so it melted Y in place of Dy, and only the DFT relaxation tells the two apart. There Dy is trivalent, with its 4f electrons held in the core, so their levels are left out of the gap.", "check_against_measurements": "This method missed its check: for six elements, differences between mean shifts were 0.32 V off, where 0.25 was allowed and predicting no change gives 0.44. That supports a large change's direction, and not its size. The other quantities are unchecked. No measured shift was compared for Ce. Measured with Dy alone, in other stacks: about −0.25 V from a 1 nm cap, of which an unknown share reached the interface (Van Elshocht et al., Journal of Vacuum Science and Technology B 27, 209, 2009).", "limits": "There is no silicon channel, gate metal or fixed charge, and the layer was put at the interface by hand. The potentials have no explicit long-range electrostatics. PET-MAD's energies favour large dipoles more than r²SCAN's do, so it probably exaggerates differences between layers. The slab's free faces can set its gap. The melt's height is fixed by an assumed volume for each oxide, which the added thickness mostly repeats.", "note": "This is one small glass. Its step scatters from glass to glass by 0.6 to 1.2 V, depending on the layer, so only the mean of many is a prediction. A state's shares are as our DFT code divides it among the atoms, and another division would give other shares.", "caution": "Some of these results are doubtful; see the notes after them.", "zero_of_the_shifts": "The blank only adds HfO₂ to HfO₂, which should shift nothing, yet its vacuum step lies 0.26 ± 0.05 V from that of the stack with no layer, for an unknown cause. So the zero of these shifts is unsure by about that much, and those from the blank were mostly more negative than the measured ones.", "threshold_shift_of_all_cells_V": {"mean": -0.391, "standard_error": 0.057, "cells": 126, "mean_from_the_stack_with_no_layer": -0.13}, "r2SCAN": {"vacuum_step_hafnia_less_silica_eV": -1.871, "slab_gap_eV": 1.591, "highest_filled_state_shares": {"Si": 0.01, "O": 0.95, "Hf": 0.02, "Ce": 0.02, "Dy": 0.0}, "lowest_empty_state_shares": {"Si": 0.0, "O": 0.04, "Hf": 0.0, "Ce": 0.96, "Dy": 0.0}, "threshold_shift_V": 0.076, "largest_force_left_eV_per_angstrom": 0.348, "dopants": {"Ce": {"effective_coordination_number": 5.49, "oxygen_bond_angstrom": 2.265, "share_of_its_oxygens_on_Si": 0.37, "share_of_its_oxygens_on_Hf": 0.67}, "Dy": {"effective_coordination_number": 5.83, "oxygen_bond_angstrom": 2.334, "share_of_its_oxygens_on_Si": 0.42, "share_of_its_oxygens_on_Hf": 0.67}}, "Si_O_Si_bridges": 38, "oxygens_on_one_Si": 21, "O_O_bonds": 0}, "structure_from_the_learned_potentials": {"cell_angstrom": [10.5, 10.5, 29.0], "elements": "Si O O Si O O Si O O O O O O O O O O O Si Si O Si O O O O Si Si O O Si O O Si Si O Si O Si Si O O O O Si Si O O O O O O O Si Si O O O Si Si Si O O Si O O O Si O O O Si O O O O Hf O O O O Hf O O O O Hf O O O O O O Hf O Hf O O Hf O O O O Hf Hf Hf Hf Hf O Hf Hf Hf Hf O Hf Hf Hf O Hf O O O O Hf O Hf O O O O O O O O O O Hf O O Hf O Hf O O Ce Dy Ce O Ce O O Ce Ce O O O O O O Ce O O O O O Dy O", "tags": "00100110100011011001000010011011101100100111100001101101110010010111010111121121111211222212122221221222112121112122112211122111221212221122211211111111111111111111111", "positions_angstrom": [[9.808, 4.388, 5.945], [6.827, 3.411, 7.739], [4.393, 3.035, 18.216], [0.954, 9.727, 6.393], [6.502, 7.398, 5.397], [5.036, 6.562, 9.676], [2.909, 4.45, 9.148], [2.878, 5.903, 8.301], [8.519, 7.807, 9.697], [0.759, 0.532, 5.407], [5.803, 4.938, 5.949], [9.678, 7.114, 7.401], [6.087, 4.19, 10.282], [5.284, 2.036, 12.252], [9.866, 4.404, 7.56], [3.501, 8.554, 9.278], [2.117, 9.943, 11.049], [4.779, 7.23, 7.234], [6.358, 0.833, 6.381], [7.914, 7.618, 11.188], [8.28, 4.0, 5.551], [10.03, 7.358, 5.838], [0.396, 3.266, 5.453], [7.738, 0.859, 7.28], [5.871, 1.762, 9.561], [0.888, 8.255, 5.712], [6.811, 3.658, 6.143], [4.297, 3.474, 15.674], [2.277, 1.414, 12.788], [4.859, 0.7, 7.097], [10.37, 4.0, 9.081], [5.068, 5.931, 12.222], [9.505, 2.794, 9.903], [3.263, 0.778, 7.531], [5.777, 3.275, 8.989], [3.056, 4.663, 10.75], [3.914, 7.117, 8.577], [10.159, 9.804, 7.415], [10.149, 2.477, 17.216], [6.037, 6.415, 6.592], [4.265, 3.652, 8.558], [6.517, 7.614, 14.376], [7.377, 6.064, 11.135], [1.484, 3.69, 8.89], [5.805, 5.69, 10.796], [0.844, 1.93, 6.258], [7.196, 6.24, 7.751], [6.655, 10.052, 5.4], [10.175, 5.834, 5.271], [10.323, 1.038, 11.746], [4.504, 4.022, 14.114], [2.39, 1.992, 6.821], [7.617, 1.162, 11.33], [5.962, 1.179, 11.07], [7.415, 8.677, 5.794], [6.691, 8.546, 11.596], [10.2, 5.188, 10.16], [3.222, 0.752, 9.131], [9.21, 0.554, 7.926], [8.287, 7.394, 8.169], [9.111, 1.392, 10.656], [6.299, 2.237, 5.536], [8.869, 8.301, 5.15], [3.45, 9.981, 10.107], [10.222, 1.77, 7.457], [2.985, 4.137, 16.302], [4.825, 10.345, 10.99], [1.287, 0.277, 12.196], [7.6, 8.695, 7.436], [9.132, 0.283, 9.494], [2.43, 9.941, 7.061], [7.068, 0.3, 14.899], [1.977, 9.063, 16.335], [3.233, 7.063, 13.945], [9.163, 2.402, 18.503], [6.218, 9.03, 23.839], [1.817, 8.422, 14.474], [4.489, 8.375, 17.863], [2.719, 9.033, 23.841], [5.831, 3.913, 16.23], [9.76, 7.594, 18.769], [0.865, 6.58, 19.637], [4.442, 5.486, 18.168], [4.464, 6.627, 21.837], [3.463, 9.661, 13.843], [1.134, 6.174, 12.661], [4.462, 2.63, 23.413], [9.716, 6.591, 23.798], [0.966, 9.352, 22.028], [2.716, 3.778, 23.85], [2.324, 8.006, 19.341], [6.214, 1.337, 23.784], [6.412, 10.338, 16.297], [2.716, 10.467, 22.307], [0.958, 1.382, 21.828], [6.218, 10.468, 22.311], [4.462, 1.377, 21.827], [1.102, 2.64, 17.981], [9.717, 10.472, 22.314], [9.718, 9.035, 23.846], [6.63, 7.988, 19.277], [4.467, 9.35, 22.022], [7.966, 1.381, 21.832], [4.468, 7.884, 23.417], [1.089, 1.346, 19.71], [8.008, 1.251, 19.68], [0.964, 2.63, 23.418], [4.464, 1.664, 19.681], [6.211, 3.778, 23.84], [2.771, 9.527, 18.108], [6.09, 9.656, 18.122], [8.051, 6.582, 19.596], [7.969, 7.884, 23.418], [8.442, 7.88, 16.493], [6.214, 5.218, 22.317], [2.715, 5.219, 22.323], [2.629, 4.143, 18.331], [4.368, 0.353, 18.167], [0.967, 7.886, 23.423], [9.714, 1.339, 23.788], [0.034, 7.594, 15.127], [2.739, 0.184, 20.135], [8.492, 5.705, 14.53], [9.716, 5.221, 22.324], [7.969, 6.63, 21.836], [6.09, 4.257, 18.298], [9.781, 0.471, 20.311], [6.154, 0.181, 20.08], [7.967, 4.104, 22.031], [7.97, 9.352, 22.025], [7.851, 5.371, 17.982], [2.716, 6.591, 23.794], [4.163, 1.865, 15.411], [2.712, 1.336, 23.779], [0.965, 4.105, 22.036], [6.219, 6.588, 23.788], [4.117, 1.055, 13.635], [0.796, 9.767, 13.352], [4.462, 4.101, 22.026], [7.964, 2.632, 23.418], [9.714, 3.781, 23.85], [8.522, 7.831, 14.401], [9.709, 5.493, 20.271], [0.962, 6.632, 21.84], [5.112, 8.262, 13.12], [9.639, 5.821, 16.6], [9.799, 5.198, 12.29], [8.509, 3.485, 12.891], [9.78, 2.192, 14.127], [2.648, 2.716, 19.918], [9.791, 3.644, 16.15], [4.471, 6.993, 19.567], [9.77, 9.401, 17.103], [5.934, 10.458, 13.764], [0.901, 10.389, 18.319], [10.116, 1.155, 16.242], [8.44, 9.919, 14.633], [0.545, 3.654, 13.431], [6.281, 5.431, 20.122], [2.898, 5.104, 12.871], [9.039, 7.564, 12.365], [2.619, 5.435, 20.114], [7.508, 1.892, 14.758], [8.092, 10.278, 18.308], [1.017, 5.497, 17.962], [6.828, 4.093, 14.178], [6.47, 2.652, 19.488]]}, "structure_after_r2SCAN": {"cell_angstrom": [10.5, 10.5, 29.0], "elements": "Si O O Si O O Si O O O O O O O O O O O Si Si O Si O O O O Si Si O O Si O O Si Si O Si O Si Si O O O O Si Si O O O O O O O Si Si O O O Si Si Si O O Si O O O Si O O O Si O O O O Hf O O O O Hf O O O O Hf O O O O O O Hf O Hf O O Hf O O O O Hf Hf Hf Hf Hf O Hf Hf Hf Hf O Hf Hf Hf O Hf O O O O Hf O Hf O O O O O O O O O O Hf O O Hf O Hf O O Ce Dy Ce O Ce O O Ce Ce O O O O O O Ce O O O O O Dy O", "tags": "00100110100011011001000010011011101100100111100001101101110010010111010111121121111211222212122221221222112121112122112211122111221212221122211211111111111111111111111", "positions_angstrom": [[9.808, 4.388, 5.945], [6.827, 3.411, 7.739], [4.533, 2.989, 17.46], [0.954, 9.727, 6.393], [6.502, 7.398, 5.397], [4.985, 6.582, 9.788], [2.919, 4.463, 9.184], [2.878, 5.903, 8.301], [8.586, 7.867, 9.652], [0.759, 0.532, 5.407], [5.803, 4.938, 5.949], [9.678, 7.114, 7.401], [6.174, 4.173, 10.223], [5.148, 2.032, 11.997], [9.866, 4.404, 7.56], [3.458, 8.55, 9.239], [2.091, 9.993, 10.974], [4.779, 7.23, 7.234], [6.358, 0.833, 6.381], [7.95, 7.695, 11.111], [8.28, 4.0, 5.551], [10.03, 7.358, 5.838], [0.396, 3.266, 5.453], [7.738, 0.859, 7.28], [5.879, 1.719, 9.437], [0.888, 8.255, 5.712], [6.811, 3.658, 6.143], [4.408, 3.211, 15.682], [2.08, 1.437, 12.821], [4.859, 0.7, 7.097], [10.386, 4.017, 9.065], [5.313, 5.613, 12.332], [9.486, 2.827, 9.842], [3.263, 0.778, 7.531], [5.778, 3.255, 8.959], [3.051, 4.715, 10.789], [3.914, 7.117, 8.577], [10.159, 9.804, 7.415], [10.07, 2.688, 16.881], [6.037, 6.415, 6.592], [4.265, 3.652, 8.558], [6.467, 7.723, 14.318], [7.413, 6.146, 11.055], [1.5, 3.688, 8.921], [5.865, 5.646, 10.792], [0.844, 1.93, 6.258], [7.196, 6.24, 7.751], [6.655, 10.052, 5.4], [10.175, 5.834, 5.271], [10.283, 1.084, 11.678], [4.47, 3.497, 13.918], [2.39, 1.992, 6.821], [7.571, 1.224, 11.276], [5.928, 1.129, 10.938], [7.415, 8.677, 5.794], [6.779, 8.653, 11.557], [10.24, 5.255, 10.098], [3.209, 0.787, 9.123], [9.21, 0.554, 7.926], [8.287, 7.394, 8.169], [9.061, 1.446, 10.602], [6.299, 2.237, 5.536], [8.869, 8.301, 5.15], [3.426, 9.98, 10.044], [10.222, 1.77, 7.457], [3.059, 4.166, 15.875], [4.85, 10.264, 10.849], [1.215, 0.258, 12.12], [7.6, 8.695, 7.436], [9.104, 0.289, 9.49], [2.43, 9.941, 7.061], [7.16, 0.507, 14.523], [2.073, 8.923, 15.991], [3.505, 7.005, 13.902], [8.801, 2.714, 17.885], [6.434, 9.165, 23.386], [1.81, 8.266, 14.103], [4.746, 8.38, 17.394], [2.936, 9.168, 23.388], [5.995, 3.932, 15.808], [9.957, 7.675, 18.291], [1.07, 6.708, 19.197], [4.626, 5.425, 17.807], [4.68, 6.763, 21.383], [3.402, 9.64, 13.48], [1.286, 6.561, 12.897], [4.678, 2.765, 22.96], [9.932, 6.726, 23.345], [1.182, 9.487, 21.574], [2.932, 3.913, 23.397], [2.565, 8.102, 18.928], [6.43, 1.472, 23.33], [6.699, 10.706, 16.032], [2.932, 10.602, 21.854], [1.174, 1.517, 21.375], [6.434, 10.603, 21.858], [4.678, 1.512, 21.374], [0.927, 2.859, 17.796], [9.933, 10.607, 21.86], [9.934, 9.17, 23.392], [6.801, 8.088, 18.978], [4.683, 9.485, 21.569], [8.182, 1.516, 21.378], [4.684, 8.019, 22.964], [1.335, 1.433, 19.279], [8.127, 1.405, 19.249], [1.18, 2.765, 22.965], [4.652, 1.701, 19.173], [6.427, 3.914, 23.387], [2.988, 9.545, 17.62], [6.37, 9.675, 17.672], [8.234, 6.699, 19.191], [8.185, 8.019, 22.965], [8.305, 8.197, 16.284], [6.43, 5.353, 21.864], [2.931, 5.354, 21.87], [2.751, 4.279, 17.892], [4.609, 0.32, 17.748], [1.183, 8.021, 22.97], [9.93, 1.474, 23.335], [-0.06, 7.78, 15.039], [2.986, 0.284, 19.716], [8.544, 5.866, 14.268], [9.932, 5.356, 21.871], [8.185, 6.765, 21.382], [6.335, 4.312, 17.848], [9.974, 0.768, 19.812], [6.363, 0.284, 19.626], [8.183, 4.239, 21.577], [8.186, 9.488, 21.572], [7.974, 5.538, 17.549], [2.932, 6.726, 23.341], [4.064, 1.616, 15.37], [2.928, 1.472, 23.325], [1.181, 4.24, 21.582], [6.435, 6.723, 23.335], [4.044, 1.15, 13.479], [0.708, 9.696, 13.192], [4.678, 4.236, 21.572], [8.18, 2.767, 22.964], [9.93, 3.916, 23.397], [8.428, 8.006, 14.217], [9.916, 5.609, 19.817], [1.178, 6.768, 21.387], [5.105, 8.34, 12.989], [9.733, 5.988, 16.264], [10.004, 5.49, 12.221], [8.772, 3.68, 12.673], [9.981, 2.402, 13.844], [2.914, 2.817, 19.365], [9.955, 3.838, 15.744], [4.693, 7.058, 19.121], [9.951, 9.532, 16.716], [5.871, 10.565, 13.596], [1.187, 10.531, 17.848], [10.12, 1.342, 15.949], [8.466, 10.07, 14.199], [0.848, 3.949, 13.205], [6.508, 5.527, 19.68], [3.023, 5.013, 13.017], [9.121, 7.684, 12.233], [2.789, 5.543, 19.67], [7.584, 2.07, 14.275], [8.351, 10.346, 18.01], [1.219, 5.638, 17.515], [6.786, 4.182, 13.735], [6.459, 2.777, 19.15]]}, "notes_on_the_results": {"known_limit": "Where our DFT code holds a lanthanide's 4f shell in the core, it uses pslibrary's PAW files with an added f projector. That projector was set by agreement with VASP, so a repeat in VASP isn't wholly independent. "}, "run_times": ["melt and quench of 2 cells with the learned potential PET-MAD, 64 runs (167 atoms): 2,269 to 6,037 s each on 4 vCPUs (AMD EPYC, Intel Xeon).", "r²SCAN relaxation in our DFT code, 127 runs (167 atoms): 453 to 4,989 s each on 16 vCPUs (AMD EPYC, Intel Xeon).", "HSE06 single point in our DFT code, 4 runs (167 atoms): 740 to 1,771 s each on 16 vCPUs (Intel Xeon).", "r²SCAN relaxation in our DFT code, with no result as it passed its time limit: 21,604 s on 16 vCPUs (Intel Xeon)."]}